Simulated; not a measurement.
{"formula": "C13H14BrNO4", "space_group": "C2", "property": "spin–orbit splittings at the band edges", "method": {"name": "r²SCAN with spin–orbit coupling", "program": "dft", "known_error": "In our tests on 11 semiconductors with no atom heavier than tellurium, r²SCAN's split-off energies were typically 5% under the measured ones (in Carrier and Wei, arXiv:cond-mat/0403409), while its gaps are usually too narrow, and its spin splittings have had only one test against measurement (Sakano et al., arXiv:1205.3005)."}, "notes": ["The bands, and so the gap, were made self-consistent with spin–orbit coupling, with no atom moved.", "Coordinates of k are in the reciprocal axes of the conventional cell.", "The remaining notes are on the crystal's structure and ground state.", "In a crystal of molecules, the gap in r²SCAN+rVV10 was typically 35 to 45% narrower than by G₀W₀ in our tests."], "caution": "The crystal's structure or ground state is in some doubt; see the notes after the results.", "structure": {"cell": {"a": 15.966, "b": 5.085, "c": 16.101, "beta": 91.88}, "sites": [["C", "4c", 0.0609, 0, 0.2258], ["C", "4c", 0.1114, 0.6646, 0.8984], ["C", "4c", 0.117, 0.8848, 0.4594], ["C", "4c", 0.133, 0.1435, 0.2658], ["C", "4c", 0.1379, 0.6928, 0.8175], ["C", "4c", 0.1414, 0.4537, 0.9451], ["C", "4c", 0.1631, 0.3579, 0.6379], ["C", "4c", 0.1718, 0.0651, 0.413], ["C", "4c", 0.193, 0.5136, 0.7829], ["C", "4c", 0.1914, 0.982, 0.3238], ["C", "4c", 0.1971, 0.2741, 0.9129], ["C", "4c", 0.2163, 0.5412, 0.693], ["C", "4c", 0.2223, 0.3041, 0.8317], ["H", "4c", 0.0162, 0.1376, 0.1973], ["H", "4c", 0.031, 0.8733, 0.2707], ["H", "4c", 0.0617, 0.8315, 0.4214], ["H", "4c", 0.0687, 0.8054, 0.9246], ["H", "4c", 0.0853, 0.8691, 0.1782], ["H", "4c", 0.0988, 0.9696, 0.5181], ["H", "4c", 0.1153, 0.8582, 0.7807], ["H", "4c", 0.1518, 0.7014, 0.4702], ["H", "4c", 0.1637, 0.155, 0.6596], ["H", "4c", 0.1815, 0.3591, 0.5728], ["H", "4c", 0.1766, 0.7735, 0.316], ["H", "4c", 0.2047, 0.7427, 0.6726], ["H", "4c", 0.2202, 0.1113, 0.9504], ["H", "4c", 0.2352, 0.6598, 0.1931], ["O", "4c", 0.0206, 0.2654, 0.62], ["O", "4c", 0.0562, 0.6714, 0.6402], ["O", "4c", 0.1469, 0.375, 0.2542], ["O", "4c", 0.2018, 0.267, 0.4416], ["N", "4c", 0.0726, 0.4378, 0.6332], ["Br", "4c", 0.1084, 0.4096, 0.0566]], "relaxed_in": "r²SCAN+rVV10", "starting_structure": "a measured one from the Crystallography Open Database"}, "values": {"r²SCAN_gap_without_the_coupling_eV": 2.78, "r²SCAN_gap_with_the_coupling_eV": 2.78, "valence_top_at": "near k = (0.92, 0, −0.46)", "conduction_bottom_at": "zone-boundary point k = (0, 0, 0.5)", "valence_spin_splitting_meV": 2, "valence_spin_splitting_coefficient_α_eV_Å": "under 0.05", "conduction_spin_splitting_meV": 0, "conduction_spin_splitting_coefficient_α_eV_Å": "under 0.05"}, "ground_state": {"method": "r²SCAN+rVV10", "program": "dft", "energy_above_hull_meV_per_atom": 332, "magnetic_order": "none"}, "notes_on_the_results": {"notes": ["Without the coupling, neither edge is a threefold level that lies clear of the other bands, so no split-off energy is given.", "Spins at the valence edge: the band's two branches lie 1.5 meV apart. The edge lies 0.036 Å⁻¹ from the zone-boundary point k = (1, 0, −0.5), where time reversal makes them meet, and under 1 meV higher than the band there. Near that point they have no splitting that is linear in k, or one with a coefficient under 0.05 eV Å. The fit gives about 0.024, which is too small to be resolved here.", "Spins at the conduction edge: the band's two branches lie within 1 meV of each other. Near the zone-boundary point k = (0, 0, 0.5) they have no splitting that is linear in k, or one with a coefficient under 0.05 eV Å.", "The remaining notes are on the crystal's structure and ground state.", "The crystal's relaxation moved far from the starting structure.", "Its volume ends 8% smaller than in the measured structure from which it began. The calculation leaves out thermal and zero-point expansion."]}, "run_times": {"this_property": ["r²SCAN single point, 2 runs (66 atoms): 8 s (15 k-points) and 19 s (80 k-points) on 16 vCPUs (AMD EPYC).", "r²SCAN single point with band energies, 2 runs (66 atoms, 15 k-points): 13 s (bands at 10 k-points) and 19 s (bands at 38 k-points) on 16 vCPUs (AMD EPYC).", "r²SCAN+SOC single point with band energies (66 atoms, 15 k-points, with a search for the band edges over many further k-points): 6.1 min on 16 vCPUs (Intel Xeon).", "Together these used 1.9 vCPU-hours."]}}